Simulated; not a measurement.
{"formula": "InGa4I5", "space_group": "Immm", "property": "refractive index and optical absorption", "method": {"name": "r²SCAN+rVV10 by independent particles, moved to HSE06's gap, without excitons, local fields, phonons or spin–orbit coupling", "program": "dft", "known_error": "In our tests on 54 crystals with direct gaps over 1.2 eV, it missed the refractive index measured below the gap by 3% on average, while Abbe numbers were about a quarter too high, and absorption near the edge was often only half the measured."}, "notes": ["If p, d or f levels of I form a band edge, spin–orbit coupling mixes them, which can brighten a weak or forbidden transition, though not one that parity forbids.", "The onsets share the error of HSE06's gap. In our tests on 31 oxides and halides of Zn, Cd, Ga, In, Ge, Sn or Sb, HSE06's gap was nearly always narrower than the measured one, by 0.55 eV on average.", "Coordinates of k are in the reciprocal axes of the conventional cell.", "The remaining notes are on the crystal's structure and ground state.", "The gap of a halide in r²SCAN+rVV10 is typically 25 to 35% too narrow, by our tests."], "caution": "Some of these results are doubtful; see the notes after them.", "values": {"refractive_index_at_long_wavelengths": 2.85, "electronic_permittivity": 8.14, "refractive_index_at_589_nm": 3.36, "refractive_index_at_589_nm_by_polarisation": {"along a": 3.35, "along b": 3.34, "along c": 3.38}, "birefringence_at_long_wavelengths": 0.022, "birefringence_at_589_nm": 0.038, "abbe_number": null, "onset_of_direct_absorption_at_1_per_μm_eV": 1.73, "onset_above_band_gap_eV": 0.16, "onset_of_direct_absorption_at_10_per_μm_eV": 2.62, "direct_absorption_at_589_nm_per_μm": 2.5, "efficiency_of_an_ideal_solar_cell_0.5_μm_thick_by_direct_absorption_percent": 24.6}, "structure": {"cell": {"a": 4.623, "b": 6.585, "c": 23.354}, "sites": [["In", "2a", 0, 0, 0], ["Ga", "4i", 0, 0, 0.2031], ["Ga", "4i", 0, 0, 0.3988], ["I", "2d", 0.5, 0, 0.5], ["I", "4j", 0.5, 0, 0.1074], ["I", "4j", 0.5, 0, 0.3024]], "relaxed_in": "r²SCAN+rVV10", "starting_structure": "a calculated one from the Alexandria database"}, "ground_state": {"method": "r²SCAN+rVV10", "program": "dft", "energy_above_hull_meV_per_atom": 116, "magnetic_order": "none"}, "notes_on_the_results": {"notes": ["Every transition is moved up by 0.33 eV, which makes the least direct gap 1.63 eV, as in HSE06. The band gap in HSE06 is 1.57 eV, and without phonons nothing is absorbed between the two.", "The transition across r²SCAN+rVV10's least direct gap, at the zone-boundary point k = (0.5, 0.5, 0), is weak: its Kane energy 2|p|²/m is 0.79 eV, as a mean over polarisations (1.8 along a, 0.62 along b and 0.00 along c). The first transition at that point whose mean Kane energy is 1 eV or more lies 1.01 eV higher.", "The polarisations' onsets lie close together: their spread, from where one reaches 1 per μm to where all do, is 0.01 eV.", "Up to 9 eV, the mean ε₂, smoothed by 0.1 eV, has peaks of 16 at 3.8 eV and 4.1 at 7.6 eV.", "Light of 589 nm lies above the direct gap, so the index there is the real part of a complex one, which we haven't tested and which can change fast with the wavelength. The mean index rises by 0.4702 from 656 to 486 nm, for an Abbe number of 5.0, which doesn't count, since the crystal absorbs at or near those wavelengths.", "Sunlight (AM1.5G) offers 26.4 mA/cm² above the band gap of 1.57 eV, of which a film 500 nm thick on a mirror, with no reflection at its front, absorbs 21.0 by direct transitions. With only the radiative loss of a perfect absorber with that gap, a film's efficiency would be 24.6%.", "Spin–orbit coupling, which is left out, narrows the band gap by 0.05 eV, but hardly changes the least direct one."]}, "run_times": {"this_property": ["HSE06 single point with band energies (10 atoms, 48 k-points, bands at 4 k-points): 38 s on 16 vCPUs (Intel Xeon).", "r²SCAN+rVV10 single point with independent-particle optics (10 atoms, 48 k-points, 24-point k-mesh for the optics, 136 bands, k·p interpolation between the k-points): 2.0 min on 4 vCPUs (Intel Xeon).", "r²SCAN+rVV10 single point with independent-particle optics (10 atoms, 48 k-points, 1 k-point for the optics, 18 empty bands): 54 s on 4 vCPUs (Intel Xeon).", "Together these used 22 vCPU-minutes."]}}